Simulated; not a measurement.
{"formula": "Ba2Cu(BO3)2", "space_group": "C2/m", "property": "dielectric response", "method": {"name": "r²SCAN finite displacements for the vibrations and the Born charges, by forces and Berry phases, and HSE06 perturbation theory for the electronic permittivity, at 0 K, in its magnetic order and averaged over that order's domains", "program": "dft", "known_error": "In our tests of this method on magnetic insulators in which HSE06 gave a value, most of them with a U, the electronic permittivity was typically 5% from the measured one (12 crystals, whose mean errors reached 10%), and the static one typically 7% (15, many measured at room temperature, whose mean errors reached 21%)."}, "notes": ["Perturbation theory here doesn't take r²SCAN with spin, so the electronic permittivity is HSE06's, on the same structure.", "The indices and the reflectance, at normal incidence, hold well below the gap and above the vibrations, and the polarisability is by Clausius and Mossotti's relation. A single permittivity is a mean over directions, and the single index and the reflectance follow from the mean electronic permittivity. The principal indices are listed lowest first, and the birefringence is their spread.", "Tensors have x along a and y in the plane of a and b, and a Born tensor is that of the atom at its site's listed position, with a row for each direction of the field. An element's sites are numbered in the structure's order.", "The listed frequencies are harmonic, at Γ and transverse, with each degenerate set given once. Stability away from Γ wasn't calculated.", "The remaining notes are on the crystal's structure and ground state.", "r²SCAN can choose the wrong magnetic order, or give one to a crystal that really has none."], "caution": "The crystal's structure or ground state is in some doubt; see the notes after the results.", "structure": {"cell": {"a": 10.695, "b": 5.044, "c": 6.171, "beta": 115.59}, "sites": [["Ba", "4i", 0.1945, 0, 0.6961], ["Cu", "2a", 0, 0, 0], ["B", "4i", 0.4816, 0, 0.2233], ["O", "4i", 0.3447, 0, 0.1709], ["O", "8j", 0.0561, 0.2644, 0.255]], "relaxed_in": "r²SCAN", "starting_structure": "a calculated one from the Alexandria database"}, "values": {"static_permittivity": 9.02, "electronic_permittivity": 3.22, "ionic_permittivity": 5.8, "refractive_index": 1.79, "principal_refractive_indices": [1.741, 1.764, 1.876], "birefringence": 0.136, "reflectance_below_the_gap": 0.081, "electronic_polarisability_Å3_per_formula_unit": 15.2, "static_permittivity_tensor": [[9.6, 0, -0.61], [0, 9.53, 0], [-0.61, 0, 7.95]], "electronic_permittivity_tensor": [[3.08, 0, 0.04], [0, 3.52, 0], [0.04, 0, 3.06]], "born_charges_e": [{"site": "Ba", "mean": 2.72, "tensor": [[2.68, 0, 0.18], [0, 2.65, 0], [0.14, 0, 2.82]]}, {"site": "Cu", "mean": 1.65, "tensor": [[0.63, 0, -0.16], [0, 2.5, 0], [-0.23, 0, 1.84]]}, {"site": "B", "mean": 2.11, "tensor": [[2.66, 0, 0.43], [0, 3.16, 0], [0.06, 0, 0.5]]}, {"site": "O1", "mean": -1.93, "tensor": [[-2.35, 0, -0.35], [0, -1.94, 0], [-0.11, 0, -1.5]]}, {"site": "O2", "mean": -1.86, "tensor": [[-1.65, 0.32, -0.09], [0.39, -2.56, -0.1], [0.01, 0.01, -1.37]]}], "infrared_active_frequencies_cm-1": [113, 130, 147, 184, 205, 253, 277, 360, 417, 583, 591, 723, 919, 1148, 1286], "permittivity_that_each_adds": [0.66, 1.56, 0.79, 0.24, 0.59, 0.46, 0.59, 0.15, 0.23, 0.01, 0.02, 0.07, 0.0, 0.27, 0.16], "other_optical_frequencies_cm-1": [84, 98, 120, 123, 153, 215, 225, 295, 350, 568, 586, 772, 922, 1136, 1304], "highest_polar_longitudinal_frequency_cm-1": 1382}, "ground_state": {"method": "r²SCAN", "program": "dft", "energy_above_hull_meV_per_atom": 6, "magnetic_order": "antiferromagnetic"}, "notes_on_the_results": {"notes": ["Of the 5.80 that the ions add to the mean permittivity, 1.56 comes from the vibration at 130 cm⁻¹ (kinetic energy 39% Ba, 31% O and 24% Cu), 0.79 from that at 147 cm⁻¹ (46% Cu, 34% Ba and 18% O) and 0.66 from that at 113 cm⁻¹ (40% O, 31% Cu and 27% Ba). The polar vibrations' mean frequency, weighted by what each adds and taken over inverse squares, is 162 cm⁻¹.", "The lowest optical vibration's kinetic energy is 73% Ba and 22% O, and the highest one's 73% B and 27% O.", "The structure's symmetry forbids piezoelectricity.", "For comparison, the crystal was relaxed again and calculated wholly in PBEsol, with a U of 7 eV on Cu. Its volume there is 1.9% smaller. Its gap on the k-mesh is then 1.59 eV. That gives a mean electronic permittivity of 3.98 and a static one of 10.2, with the lowest vibration at 82 cm⁻¹. That relaxation, and any run in PBEsol with phonons or Berry phases, count in this record's times, but not in its values.", "The remaining notes are on the crystal's structure and ground state.", "The crystal lies 6 meV per atom above another structure of this formula, one from the Materials Project in space group Pnma.", "Without a U, the gap in r²SCAN of a compound with moments on an open d shell can be several times too narrow."]}, "run_times": {"this_property": ["r²SCAN finite-difference Γ-point phonons with their ground state (22 atoms, 60 k-points, spin-polarised): 4.2 min on 16 vCPUs (AMD EPYC).", "r²SCAN single point with Berry-phase polarisation, 34 runs (22 atoms, 100 k-points, spin-polarised): 11 to 78 s each on 16 vCPUs, summing to 25 min.", "HSE06 single point (22 atoms, 18 k-points, spin-polarised): 21 s on 16 vCPUs (Intel Xeon).", "HSE06 DFPT permittivity and Born charges with their ground state (22 atoms, 18 k-points, further k-points of its own for the field's response, spin-polarised): 4.9 min on 32 vCPUs (AMD EPYC).", "PBEsol+U single point, 4 runs (22 atoms, spin-polarised): from 9 s (18 k-points, light settings) to 16 s (36 k-points) on 4 vCPUs (AMD EPYC), summing to 50 s.", "PBEsol+U single point (22 atoms, 144 k-points, spin-polarised): 20 s on 16 vCPUs (AMD EPYC).", "PBEsol+U search for the lowest filling of the orbitals, 2 runs (22 atoms, spin-polarised, light settings): 12 s (12 k-points) and 15 s (8 k-points) on 4 vCPUs (AMD EPYC).", "PBEsol+U relaxation (22 atoms, 36 k-points, spin-polarised, 7 steps): 16 s on 16 vCPUs (AMD EPYC).", "PBEsol+U single point with band energies, 3 runs (22 atoms, 144 k-points, spin-polarised): from 12 s (bands at 38 k-points) to 37 s (bands at 146 k-points) on 16 vCPUs (AMD EPYC), summing to 66 s.", "PBEsol+U DFPT Γ-point phonons, permittivity and Born charges with their ground state (22 atoms, 60 k-points, further k-points of its own for the field's response, spin-polarised): 2.2 min on 16 vCPUs (Intel Xeon).", "Together these used 12 vCPU-hours."]}}